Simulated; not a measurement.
{"material": "amorphous SiO₂/largely crystalline HfO₂ with an oxide layer of 50% Sc and 50% Y", "family": "dipole layers between amorphous silica and largely crystalline hafnia", "design": {"dopant": "Y", "codopant": "Sc", "share": 50}, "added_cations_1e14_per_cm2": {"Sc": 3.63, "Y": 3.63}, "method": "Learned potentials made this structure. NEP89 quenched the two films, and PET-MAD relaxed them, and then, with every mass set to 25 u, melted the middle of the stack at 5000 K, held it at 3200 K for 4.5 ps, cooled it to 1400 K in 9 ps and then to 100 K, and relaxed it. r²SCAN at 500 eV (PAW, Γ point, dipole correction) then relaxed it for up to 12 steps, towards 0.12 eV/Å. Atoms tagged 0 stayed where the potentials put them, and those tagged 2 moved as one body. The undoped stacks' and crystalline oxides' values were calculated beforehand in the DFT code, with the same PAW files. A threshold shift is the vacuum step of a blank, which is the same stack with a layer of HfO₂, less this stack's.", "check_against_measurements": "This method missed its check: for six elements, differences between mean shifts were 0.32 V off, where 0.25 was allowed and predicting no change gives 0.44. That supports a large change's direction, and not its size. The other quantities are unchecked. Measured with Sc alone, in other stacks: −0.05 V for a whole film of its oxide, with fixed charge taken out (Adachi et al., ECS Transactions 11(4), 157, 2007). Measured with Y alone, in other stacks: −0.14 V for 0.1 nm of its oxide, and −0.22 V for 0.7 nm (Zheng et al., IEEE Transactions on Electron Devices, 2022).", "limits": "There is no silicon channel, gate metal or fixed charge, and the layer was put at the interface by hand. The potentials have no explicit long-range electrostatics. PET-MAD's energies favour large dipoles more than r²SCAN's do, so it probably exaggerates differences between layers. The slab's free faces can set its gap. The melt's height is fixed by an assumed volume for each oxide, which the added thickness mostly repeats.", "note": "This is one small glass. Its step scatters from glass to glass by 0.6 to 1.2 V, depending on the layer, so only the mean of many is a prediction. A state's shares are as the DFT code divides it among the atoms, and another division would give other shares.", "zero_of_the_shifts": "The blank only adds HfO₂ to HfO₂, which should shift nothing, yet its vacuum step lies 0.26 ± 0.05 V from that of the stack with no layer, for an unknown cause. So the zero of these shifts is unsure by about that much, and those from the blank were mostly more negative than the measured ones.", "threshold_shift_of_all_cells_V": {"mean": -0.287, "standard_error": 0.081, "cells": 128, "mean_from_the_stack_with_no_layer": -0.023}, "r2SCAN": {"vacuum_step_hafnia_less_silica_eV": -1.747, "slab_gap_eV": 3.825, "highest_filled_state_shares": {"O": 0.94, "Si": 0.0, "Hf": 0.03, "Sc": 0.01, "Y": 0.01}, "lowest_empty_state_shares": {"O": 0.38, "Si": 0.0, "Hf": 0.61, "Sc": 0.0, "Y": 0.01}, "threshold_shift_V": 0.779, "largest_force_left_eV_per_angstrom": 0.088, "dopants": {"Sc": {"effective_coordination_number": 4.47, "oxygen_bond_angstrom": 2.043, "share_of_its_oxygens_on_Si": 0.5, "share_of_its_oxygens_on_Hf": 0.61}, "Y": {"effective_coordination_number": 5.02, "oxygen_bond_angstrom": 2.271, "share_of_its_oxygens_on_Si": 0.26, "share_of_its_oxygens_on_Hf": 0.84}}, "Si_O_Si_bridges": 41, "oxygens_on_one_Si": 14, "O_O_bonds": 0}, "structure_from_the_learned_potentials": {"cell_angstrom": [10.5, 10.5, 29.0], "elements": "O O O Si O O Si O O Si Si Si O O Si Si O Si O Si O Si Si Si O O Si O Si O O O Si Si O O Si O O Si O O Si O O O O O O O O O O Si O Si Si O O Si O O O O O O O O Si O O O O Hf Hf O O O O O O O O Hf Hf O O Hf O O O Hf O O O O Hf Hf O O O O Hf O Hf O O O Hf O Hf Hf O O O O O Hf Hf Hf O O O Hf Hf O O Hf O Hf O O O Hf O Hf O O O O Hf O Hf O O O O O O Sc O Y O Sc O O Sc O O O Y Y Y Sc", "tags": "01101111001111000100001000001101110101111011110100001100111001111000101021211221222121121211111111222211122221221211122112212211122222112112221111111111111111111111", "positions_angstrom": [[9.99, 1.163, 5.334], [5.986, 0.984, 10.955], [6.71, 7.442, 12.462], [6.334, 0.602, 7.124], [10.103, 8.453, 9.325], [8.106, 3.894, 10.115], [8.951, 4.214, 11.474], [0.815, 10.35, 10.617], [8.33, 4.993, 7.827], [7.31, 4.896, 9.091], [1.319, 2.637, 8.667], [4.618, 8.625, 9.853], [6.063, 9.058, 10.433], [10.424, 4.86, 11.269], [10.016, 8.405, 7.715], [2.273, 7.023, 6.944], [2.165, 5.665, 6.046], [6.634, 6.021, 11.669], [5.89, 4.426, 8.41], [10.462, 2.546, 6.123], [2.137, 4.033, 8.116], [7.879, 7.685, 5.901], [1.68, 7.472, 12.777], [8.198, 4.75, 6.21], [9.816, 9.944, 7.214], [5.176, 10.099, 6.572], [4.969, 8.501, 6.794], [7.59, 0.715, 6.106], [5.603, 1.631, 14.542], [6.845, 6.13, 10.045], [8.616, 7.689, 7.339], [9.756, 0.546, 18.042], [1.385, 4.122, 11.302], [9.923, 9.424, 10.639], [2.608, 6.528, 8.469], [8.977, 2.997, 12.476], [9.007, 10.452, 5.889], [1.69, 8.958, 13.372], [2.577, 5.028, 10.628], [6.941, 10.397, 10.125], [3.211, 1.197, 11.152], [3.49, 7.952, 6.35], [6.454, 9.164, 15.347], [8.137, 5.489, 12.159], [8.512, 10.313, 10.526], [6.708, 2.799, 14.332], [8.546, 9.016, 5.137], [1.649, 7.373, 11.108], [6.987, 0.029, 8.489], [0.841, 7.789, 6.994], [8.214, 6.169, 5.367], [1.482, 3.083, 5.763], [4.13, 7.255, 10.596], [4.607, 0.774, 11.887], [6.249, 7.796, 6.056], [5.566, 3.624, 7.012], [2.682, 6.557, 10.128], [5.405, 5.199, 12.252], [2.164, 1.239, 8.741], [2.477, 4.132, 6.531], [10.492, 2.224, 7.706], [8.914, 6.024, 14.786], [4.482, 9.765, 12.394], [3.31, 9.588, 9.744], [5.203, 8.271, 14.888], [5.664, 2.043, 7.324], [4.088, 3.887, 6.383], [4.992, 8.235, 8.383], [2.302, 0.327, 10.099], [6.736, 4.058, 5.963], [1.051, 2.917, 10.24], [9.41, 3.754, 5.78], [3.606, 0.4, 21.849], [0.396, 5.161, 15.003], [2.193, 5.656, 22.334], [10.096, 8.955, 19.548], [10.427, 8.76, 16.078], [8.814, 2.158, 23.813], [8.816, 9.154, 23.814], [1.127, 3.323, 17.572], [1.078, 0.407, 22.048], [6.329, 3.908, 22.049], [0.756, 9.157, 23.86], [3.625, 5.742, 16.922], [10.11, 0.406, 23.441], [2.517, 7.428, 17.801], [1.208, 0.731, 15.957], [2.194, 9.156, 22.334], [7.872, 8.437, 14.913], [8.815, 5.658, 23.816], [4.772, 9.119, 19.563], [4.438, 3.593, 19.788], [4.957, 1.764, 19.491], [6.444, 9.229, 16.992], [2.433, 5.0, 15.456], [7.679, 1.971, 20.226], [6.32, 8.224, 18.639], [9.106, 7.316, 16.3], [8.857, 7.401, 21.856], [3.564, 9.154, 23.807], [8.858, 0.402, 21.858], [0.756, 2.157, 23.862], [3.667, 0.325, 19.765], [4.953, 6.715, 18.529], [8.708, 2.182, 14.277], [6.33, 0.409, 22.048], [3.604, 3.904, 21.85], [1.076, 3.906, 22.046], [4.857, 7.406, 23.436], [2.555, 5.593, 20.181], [7.446, 9.157, 22.341], [2.192, 2.157, 22.333], [7.525, 9.23, 20.064], [6.004, 2.157, 23.862], [2.287, 9.153, 20.189], [6.222, 3.984, 18.964], [8.106, 1.967, 16.268], [4.857, 0.405, 23.434], [10.11, 3.906, 23.44], [9.794, 2.474, 17.285], [2.472, 2.351, 20.2], [1.079, 7.406, 22.048], [6.331, 7.408, 22.05], [8.252, 3.949, 19.662], [4.857, 3.906, 23.435], [6.004, 5.656, 23.863], [3.123, 6.745, 13.213], [9.256, 7.114, 19.834], [4.652, 1.761, 13.21], [7.444, 2.158, 22.34], [3.562, 2.154, 23.804], [3.564, 5.658, 23.805], [0.757, 5.655, 23.86], [10.11, 7.406, 23.44], [8.151, 7.287, 18.099], [3.309, 7.448, 19.621], [3.606, 7.402, 21.849], [3.62, 4.069, 18.021], [0.116, 6.084, 16.682], [8.855, 3.905, 21.858], [7.445, 5.657, 22.342], [6.004, 9.159, 23.862], [8.851, 0.292, 19.768], [10.141, 3.297, 15.235], [7.634, 5.836, 20.298], [5.12, 5.168, 15.805], [6.303, 0.173, 14.704], [10.166, 5.404, 19.7], [4.761, 2.11, 15.85], [1.101, 3.897, 19.495], [2.748, 0.392, 18.054], [2.684, 2.081, 16.722], [8.513, 4.036, 17.687], [0.488, 10.019, 14.562], [9.451, 0.472, 13.914], [0.489, 6.586, 13.483], [4.768, 7.978, 13.026], [9.958, 2.7, 19.443], [1.898, 3.852, 12.807], [9.693, 8.54, 11.969], [6.512, 3.584, 16.701], [1.012, 9.548, 17.834], [3.816, 4.658, 13.598], [8.705, 7.328, 13.17]]}, "structure_after_r2SCAN": {"cell_angstrom": [10.5, 10.5, 29.0], "elements": "O O O Si O O Si O O Si Si Si O O Si Si O Si O Si O Si Si Si O O Si O Si O O O Si Si O O Si O O Si O O Si O O O O O O O O O O Si O Si Si O O Si O O O O O O O O Si O O O O Hf Hf O O O O O O O O Hf Hf O O Hf O O O Hf O O O O Hf Hf O O O O Hf O Hf O O O Hf O Hf Hf O O O O O Hf Hf Hf O O O Hf Hf O O Hf O Hf O O O Hf O Hf O O O O Hf O Hf O O O O O O Sc O Y O Sc O O Sc O O O Y Y Y Sc", "tags": "01101111001111000100001000001101110101111011110100001100111001111000101021211221222121121211111111222211122221221211122112212211122222112112221111111111111111111111", "positions_angstrom": [[9.99, 1.163, 5.334], [6.044, 0.999, 10.925], [6.754, 7.391, 12.448], [6.334, 0.602, 7.124], [10.137, 8.468, 9.316], [8.083, 3.86, 10.089], [9.023, 4.242, 11.359], [0.87, 10.368, 10.613], [8.33, 4.993, 7.827], [7.31, 4.896, 9.091], [1.326, 2.638, 8.662], [4.676, 8.642, 9.86], [6.135, 9.05, 10.42], [10.431, 4.997, 11.032], [10.016, 8.405, 7.715], [2.273, 7.023, 6.944], [2.165, 5.665, 6.046], [6.697, 6.005, 11.614], [5.89, 4.426, 8.41], [10.462, 2.546, 6.123], [2.137, 4.033, 8.116], [7.879, 7.685, 5.901], [1.83, 7.472, 12.712], [8.198, 4.75, 6.21], [9.816, 9.944, 7.214], [5.176, 10.099, 6.572], [4.969, 8.501, 6.794], [7.59, 0.715, 6.106], [5.88, 1.57, 14.411], [6.928, 6.177, 10.0], [8.616, 7.689, 7.339], [10.086, 0.37, 17.824], [1.349, 4.21, 11.222], [9.977, 9.443, 10.626], [2.608, 6.528, 8.469], [9.279, 3.024, 12.319], [9.007, 10.452, 5.889], [1.953, 8.953, 13.291], [2.653, 5.025, 10.634], [6.997, 10.398, 10.114], [3.262, 1.223, 11.168], [3.49, 7.952, 6.35], [6.742, 9.121, 15.223], [8.185, 5.447, 12.11], [8.568, 10.336, 10.508], [6.981, 2.712, 14.103], [8.546, 9.016, 5.137], [1.736, 7.384, 11.057], [6.987, 0.029, 8.489], [0.841, 7.789, 6.994], [8.214, 6.169, 5.367], [1.482, 3.083, 5.763], [4.207, 7.249, 10.577], [4.68, 0.776, 11.857], [6.249, 7.796, 6.056], [5.566, 3.624, 7.012], [2.765, 6.557, 10.103], [5.494, 5.092, 12.08], [2.198, 1.259, 8.751], [2.477, 4.132, 6.531], [10.492, 2.224, 7.706], [9.128, 5.867, 14.651], [4.574, 9.772, 12.362], [3.376, 9.618, 9.761], [5.433, 8.262, 14.854], [5.664, 2.043, 7.324], [4.088, 3.887, 6.383], [4.992, 8.235, 8.383], [2.353, 0.347, 10.106], [6.736, 4.058, 5.963], [1.065, 2.938, 10.238], [9.41, 3.754, 5.78], [4.025, 0.236, 21.608], [0.671, 5.006, 14.702], [2.613, 5.492, 22.093], [10.471, 8.796, 19.34], [10.76, 8.703, 15.914], [9.234, 1.994, 23.572], [9.236, 8.99, 23.574], [1.47, 3.236, 17.371], [1.498, 0.243, 21.807], [6.749, 3.744, 21.808], [1.176, 8.993, 23.619], [3.901, 5.583, 16.692], [10.53, 0.242, 23.2], [2.861, 7.287, 17.595], [1.343, 0.841, 15.822], [2.614, 8.992, 22.093], [8.135, 8.351, 14.788], [9.235, 5.494, 23.575], [5.152, 8.975, 19.337], [4.807, 3.457, 19.546], [5.339, 1.623, 19.294], [6.795, 9.228, 16.86], [2.709, 4.741, 15.266], [8.056, 1.811, 19.989], [6.687, 8.081, 18.411], [9.495, 7.187, 16.096], [9.277, 7.237, 21.615], [3.984, 8.99, 23.566], [9.278, 0.238, 21.616], [1.175, 1.993, 23.62], [4.044, 0.189, 19.504], [5.32, 6.575, 18.274], [8.972, 2.101, 14.07], [6.75, 0.245, 21.807], [4.024, 3.74, 21.61], [1.496, 3.742, 21.805], [5.277, 7.242, 23.194], [2.989, 5.415, 19.945], [7.865, 8.993, 22.1], [2.612, 1.993, 22.092], [7.903, 9.04, 19.851], [6.423, 1.993, 23.621], [2.677, 9.01, 19.946], [6.592, 3.845, 18.727], [8.419, 1.855, 16.054], [5.277, 0.241, 23.193], [10.53, 3.742, 23.199], [10.192, 2.277, 17.021], [2.854, 2.175, 19.962], [1.499, 7.242, 21.806], [6.75, 7.244, 21.809], [8.62, 3.784, 19.404], [5.277, 3.742, 23.194], [6.424, 5.492, 23.622], [3.246, 6.683, 13.152], [9.632, 6.954, 19.596], [4.772, 1.759, 13.19], [7.864, 1.994, 22.099], [3.982, 1.99, 23.563], [3.984, 5.494, 23.564], [1.177, 5.491, 23.619], [10.529, 7.242, 23.199], [8.516, 7.15, 17.86], [3.707, 7.302, 19.382], [4.026, 7.238, 21.608], [3.983, 3.906, 17.784], [0.519, 5.995, 16.386], [9.274, 3.741, 21.616], [7.864, 5.493, 22.101], [6.424, 8.995, 23.621], [9.192, 0.135, 19.532], [10.41, 3.186, 15.022], [8.024, 5.681, 20.052], [5.388, 5.081, 15.565], [6.575, 0.098, 14.494], [10.577, 5.277, 19.47], [5.157, 2.02, 15.783], [1.458, 3.743, 19.287], [3.121, 0.248, 17.781], [3.031, 2.014, 16.532], [8.904, 3.899, 17.458], [0.719, 10.024, 14.443], [9.688, 0.393, 13.688], [0.605, 6.634, 13.384], [4.853, 7.989, 13.029], [10.326, 2.535, 19.198], [1.756, 4.011, 12.783], [9.773, 8.538, 11.932], [6.886, 3.543, 16.474], [1.374, 9.396, 17.676], [3.918, 4.54, 13.367], [8.832, 7.255, 13.084]]}, "run_times": ["melt and quench of 2 cells with the learned potential PET-MAD, 64 runs (164 atoms): 2,066 to 5,312 s each on 4 vCPUs (AMD EPYC, Intel Xeon).", "r²SCAN relaxation, 128 runs (164 atoms): 88 to 698 s each on 16 vCPUs (AMD EPYC, Intel Xeon).", "HSE06 single point, 4 runs (164 atoms): 453 to 908 s each on 16 vCPUs (AMD EPYC, Intel Xeon)."]}